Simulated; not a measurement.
{"formula": "MnAu4Bi", "space_group": "P4/mmm", "property": "optical response and colour of a metal", "method": {"name": "r²SCAN", "program": "dft", "known_error": "In our tests on 21 metals, its reflectance near 633 nm missed the measured one by 4 percentage points in the median, but by 19 to 28 in copper, TiN and AuAl₂, and in an earlier test by 38 in VN."}, "notes": ["The spectrum is that of independent particles, without local fields or spin–orbit coupling. The free electrons' damping isn't calculated, but taken as 0.1 eV. The transitions between bands are smeared by 0.1 eV, and their lifetimes, which would smooth peaks and dips, are left out.", "A reflectance is a flat surface's at normal incidence, and the colour is that of its mirror reflection in daylight. They and ε are means over polarisations. The film is free-standing and has that mean ε, and the sunlight is AM1.5G. The sphere is far smaller than the wavelength, and a value for a range is a mean over photon energy.", "r²SCAN puts the filled d bands of Au too high, so any transitions from them begin too low, in a true metal by some tenths of an eV. These are the figures of the magnetic order that is given, and can change much with that order. The plasma energy and colour can be far off if the moments are false.", "The lowest plasmon is taken as the first energy at which ε₁ rises through zero with an ε₂ under 2, or under 5 if that zero is sharp. The strongest peak of energy loss can lie far higher. Over 8 eV ε₁ often grazes zero, so the plasmon can be many eV wide, and another zero could have counted. Its energy hasn't been tested against measurement.", "The remaining notes are on the crystal's structure and ground state.", "r²SCAN can give a metal moments that are too large, or that the real one lacks, and can choose the wrong order."], "caution": "The crystal's structure or ground state is in some doubt; see the notes after the results.", "structure": {"cell": {"a": 3.487, "c": 9.508}, "sites": [["Mn", "1a", 0, 0, 0], ["Au", "2g", 0, 0, 0.2997], ["Au", "2h", 0.5, 0.5, 0.146], ["Bi", "1d", 0.5, 0.5, 0.5]], "relaxed_in": "r²SCAN", "starting_structure": "a calculated one from the Alexandria database"}, "values": {"unscreened_plasma_energy_of_free_electrons_eV": 6.16, "least_unscreened_plasma_energy_over_polarisations_eV": 5.39, "polarisation_of_plasmon_and_onset": "across c", "lowest_plasmon_eV": 10.31, "interband_onset_eV": null, "reflectance_percent": {"450 nm": 55, "550 nm": 65, "633 nm": 67, "650 nm": 68}, "permittivity_at_633_nm": {"ε1": -12, "ε2": 19}, "interband_ε2": {"0.5 eV": 74, "0.75 eV": 50, "1 eV": 38, "1.25 eV": 38, "1.5 eV": 33, "2 eV": 18, "3 eV": 13, "5 eV": 6.7}, "plasmonic_quality_−ε1/ε2_at_633_nm": 0.64, "colour_CIELAB": {"L*": 84, "a*": -1, "b*": 8, "C*": 8}, "sunlight_absorbed_by_an_opaque_piece_percent": 30, "daylight_through_a_10_nm_film_percent": 24, "width_of_hyperbolic_range_eV": 0.0, "absorption_of_a_small_sphere_in_water_um2_per_um3": {"400 to 700 nm": 17, "700 to 1350 nm": 3.5}, "mean_interband_ε2_from_800_to_2500_nm": 44}, "ground_state": {"method": "r²SCAN", "program": "dft", "energy_above_hull_meV_per_atom": 83, "magnetic_order": "ferromagnetic", "kind_of_order_is_decided_in_this_method": false}, "notes_on_the_results": {"notes": ["The free electrons' plasma energy is 6.16 eV (6.5 across c and 5.4 along c). The plasmon is given for light polarised across c, where the crystal conducts best. With the transitions between bands, the lowest plasmon lies at 10.31 eV, where that polarisation's ε₁ rises through zero and ε₂, with the free electrons' part, is 1.6.", "For light polarised across c, the ε₂ of the transitions between bands is already over 1 at 0.3 eV, the lowest energy that is looked at, so no onset is given. A clear window, in which it stays under 1 just above the plasmon, is looked for only where the plasmon lies under 5 eV.", "At 633 nm, depending on the polarisation, it reflects 64% across c and 73% along c, a contrast of 9 points.", "The absorption of a small sphere of it in water has no strong, clear peak between 0.5 and 5 eV, but rises to 78 μm² per μm³ by 5 eV. The sphere's plasmon needs ε₁ near −3.5 and a small ε₂.", "The remaining notes are on the crystal's structure and ground state.", "The magnetic order is undecided, since the lowest states are too close to rank with confidence."]}, "run_times": {"this_property": ["r²SCAN single point with independent-particle optics (6 atoms, 784 k-points, 196-point k-mesh for the optics, 96 bands, k·p interpolation between the k-points, spin-polarised): 1.8 min on 4 vCPUs (AMD EPYC)."]}}